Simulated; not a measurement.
{"formula": "CaRuB4", "space_group": "Cmmm", "property": "orbital make-up of the electronic states", "method": {"name": "r²SCAN, with Löwdin's projections of the states", "program": "our DFT code", "known_error": "In our tests on 61 crystals, our DFT code and VASP agreed within 0.05 eV on a centre and 1 point on a share nine times in ten, but another choice of orbitals often changes a share by 10 to 60% of itself, and typically moves a centre by 0.1 eV, or by 0.3 for an early metal's d and 0.7 for a metal's p."}, "notes": ["Our DFT code projects the states on free atoms' orbitals, made orthogonal by Löwdin's method, and our own script averages over energy, so counts and shares are approximate.", "A shell's centre is the mean energy of the middle 80% of its filled states, over all its element's atoms, and its marks are the means around their 10% and 90% points. Its count includes its share of the bonds, so a formally empty shell has one too.", "Energies are from the Fermi level, and states are counted down to −12 eV, or −17 for B 2p. A shell may have gaps between its marks, so its centre is a mean and needn't be a level. Weight in a distant band can pull a mark far out, and the centre too.", "Densities of states are of both spins, and are converged to about 5%, except beside narrow peaks and in dips. Those at the Fermi level are averaged over about 0.1 eV, so beside a steep edge they take in its tail.", "The rest of the states lies in shells that aren't named, such as most elements' outer s, or in no orbital, as between the atoms. Most metals' empty p shells aren't projected on, so their neighbours' counts and shares take in part of that weight.", "The empty d shell of Ca is projected on for the shares, and not for the counts.", "The d shell of Ca is wide enough to take in part of the neighbours' states, so its weight at the Fermi level can be too high."], "values": {"filled_shells": {"Ru 4d": {"electrons_per_atom": 7.0, "centre_eV": -3.18, "lower_mark_eV": -6.8, "upper_mark_eV": -0.8}, "B 2p": {"electrons_per_atom": 2.6, "centre_eV": -4.08, "lower_mark_eV": -8.9, "upper_mark_eV": -1.3}}, "states_at_the_fermi_level_per_eV_per_atom": 0.3, "mean_states_per_eV_per_atom_in_ranges_from_the_fermi_level": {"−1.5 to 0 eV": 0.33, "−0.3 to 0 eV": 0.27, "0 to 0.3 eV": 0.28, "0 to 1.5 eV": 0.22}, "shares_at_the_fermi_level_percent": {"Ru 4d": 59, "B 2p": 31, "Ca 3d": 7, "the rest": 3}, "states_at_the_fermi_level_per_eV_per_atom_of_its_element": {"Ca 3d": 0.12, "Ru 4d": 1.06, "B 2p": 0.14}}, "structure": {"cell": {"a": 7.35, "b": 9.386, "c": 3.519}, "sites": [["Ca", "4i", 0, 0.1988, 0], ["Ru", "4g", 0.326, 0, 0], ["B", "4h", 0.1275, 0, 0.5], ["B", "4j", 0, 0.4089, 0.5], ["B", "8q", 0.222, 0.3426, 0.5]], "relaxed_in": "r²SCAN", "starting_structure": "a calculated one, made by putting other elements into a structure from the Materials Project or the Crystallography Open Database and relaxing it with the learned potential PET-OMat"}, "ground_state": {"method": "r²SCAN", "program": "our DFT code", "energy_above_hull_meV_per_atom": 31, "magnetic_order": "none"}, "notes_on_the_results": {"notes": ["Within 1.5 eV of the Fermi level the density of states, per eV and atom and averaged over about 0.1 eV, is highest (0.54) at −1.15 eV. Within 1.5 eV of the Fermi level it is lowest (0.12) at +0.80 eV."]}, "run_times": {"this_property": ["Our DFT code, r²SCAN single point with density of states, 2 runs (12 atoms, 360 k-points, 2,736-point k-mesh for the density of states): 18 s each on 16 vCPUs (AMD EPYC).", "Of these, the runs added for the analysis of the shells (methods run: r²SCAN) used 4.8 vCPU-minutes.", "Of these, the runs added for the analysis of the Fermi level (methods run: r²SCAN) used 4.8 vCPU-minutes.", "A calculation may also rest on runs that weren't added for it."]}}